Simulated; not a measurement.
{"material": "amorphous SiO₂/largely crystalline HfO₂ with an oxide layer of 75% V and 25% Tc", "family": "dipole layers between amorphous silica and largely crystalline hafnia", "design": {"dopant": "Tc", "codopant": "V", "share": 75}, "added_cations_1e14_per_cm2": {"Tc": 1.81, "V": 5.44}, "method": "Learned potentials made this structure. NEP89 quenched the two films, and PET-MAD relaxed them, and then, with every mass set to 25 u, melted the middle of the stack at 5000 K, held it at 3200 K for 4.5 ps, cooled it to 1400 K in 9 ps and then to 100 K, and relaxed it. r²SCAN at 500 eV (PAW, Γ point, dipole correction) then relaxed it for up to 12 steps, towards 0.12 eV/Å. Atoms tagged 0 stayed where the potentials put them, and those tagged 2 moved as one body. The undoped stacks' and crystalline oxides' values were calculated beforehand in the DFT code, with the same PAW files. A threshold shift is the vacuum step of a blank, which is the same stack with a layer of HfO₂, less this stack's. In trials with Tc alone, no chain of bonds joined the silica to the hafnia in 8 of 11 cells. The shift of such a cell is that of two separate faces with the oxide between them, and not of a bonded gate stack.", "check_against_measurements": "This method missed its check: for six elements, differences between mean shifts were 0.32 V off, where 0.25 was allowed and predicting no change gives 0.44. That supports a large change's direction, and not its size. The other quantities are unchecked. No measured shift was compared for Tc. No measured shift was compared for V.", "limits": "There is no silicon channel, gate metal or fixed charge, and the layer was put at the interface by hand. The potentials have no explicit long-range electrostatics. PET-MAD's energies favour large dipoles more than r²SCAN's do, so it probably exaggerates differences between layers. The slab's free faces can set its gap. The melt's height is fixed by an assumed volume for each oxide, which the added thickness mostly repeats.", "note": "This is one small glass. Its step scatters from glass to glass by 0.6 to 1.2 V, depending on the layer, so only the mean of many is a prediction. A state's shares are as the DFT code divides it among the atoms, and another division would give other shares.", "zero_of_the_shifts": "The blank only adds HfO₂ to HfO₂, which should shift nothing, yet its vacuum step lies 0.26 ± 0.05 V from that of the stack with no layer, for an unknown cause. So the zero of these shifts is unsure by about that much, and those from the blank were mostly more negative than the measured ones. This layer's mean shift is negative from the blank and positive from the stack with no layer, so the calculation doesn't show which way it moves a threshold.", "r2SCAN": {"vacuum_step_hafnia_less_silica_eV": -1.611, "slab_gap_eV": 1.393, "highest_filled_state_shares": {"O": 0.94, "Si": 0.0, "Hf": 0.06, "Tc": 0.0, "V": 0.0}, "lowest_empty_state_shares": {"O": 0.46, "Si": 0.01, "Hf": 0.01, "Tc": 0.45, "V": 0.08}, "threshold_shift_V": -0.213, "largest_force_left_eV_per_angstrom": 0.087, "dopants": {"Tc": {"effective_coordination_number": 4.07, "oxygen_bond_angstrom": 1.731, "share_of_its_oxygens_on_Si": 0.11, "share_of_its_oxygens_on_Hf": 0.44}, "V": {"effective_coordination_number": 4.03, "oxygen_bond_angstrom": 1.736, "share_of_its_oxygens_on_Si": 0.26, "share_of_its_oxygens_on_Hf": 0.43}}, "Si_O_Si_bridges": 44, "oxygens_on_one_Si": 8, "O_O_bonds": 0}, "structure_from_the_learned_potentials": {"cell_angstrom": [10.5, 10.5, 31.0], "elements": "O Si O O O O O O Si Si O O O Si O O O Si O O Si O O O Si Si O Si Si Si Si O O O O O O Si Si O Si O Si O O O O O Si Si O O O Si O O O Si O O Si O Si O O Si Si O O O O O Hf O O O Hf O O O O O O O O O Hf O Hf O O O O O O O Hf O O O O O Hf O Hf O O O Hf O Hf Hf Hf O O O Hf O Hf Hf O O O Hf Hf O Hf O Hf O O Hf O O O Hf O Hf Hf Hf O Hf O O Tc O O O O O V O O V V V V O O O O O O O O V O Tc O O O O O O", "tags": "110000110001111101010001101100011000100010010101110001001001010101101000212111222211222212122122111221111212222212121111211221222122111112122111111111111111111111111111111111", "positions_angstrom": [[9.823, 4.256, 12.342], [0.71, 1.258, 9.527], [7.84, 9.416, 5.939], [8.157, 5.403, 7.729], [1.144, 0.239, 6.186], [3.814, 4.537, 5.927], [6.366, 7.838, 11.44], [7.224, 0.835, 9.711], [5.002, 1.686, 6.462], [2.759, 5.348, 6.889], [5.724, 2.92, 5.716], [3.519, 1.503, 12.134], [4.666, 0.392, 10.039], [4.951, 1.017, 11.522], [7.27, 5.272, 11.835], [5.129, 6.263, 13.07], [7.448, 3.324, 9.237], [8.881, 5.376, 11.612], [1.737, 1.59, 8.308], [2.08, 10.422, 13.493], [8.158, 5.497, 6.101], [0.932, 2.723, 5.988], [3.029, 6.828, 6.308], [9.21, 5.154, 10.039], [9.52, 8.377, 12.009], [9.995, 9.21, 8.992], [9.839, 8.607, 10.453], [10.112, 2.775, 11.742], [6.322, 9.556, 6.505], [4.019, 7.942, 6.923], [8.679, 4.283, 8.779], [5.206, 5.72, 10.329], [9.276, 6.801, 12.212], [1.177, 5.092, 6.788], [6.14, 9.698, 8.123], [0.122, 8.522, 5.943], [0.75, 2.043, 12.669], [4.744, 5.787, 8.785], [5.435, 4.437, 6.17], [9.903, 0.354, 9.041], [5.973, 6.263, 11.665], [5.652, 0.36, 5.845], [0.051, 3.935, 6.566], [0.924, 6.3, 15.342], [9.838, 3.474, 7.961], [5.94, 2.322, 11.347], [8.956, 8.503, 7.979], [1.495, 0.474, 10.756], [1.956, 1.008, 12.232], [7.35, 2.245, 10.5], [4.578, 7.365, 8.36], [5.369, 8.294, 6.092], [9.338, 4.465, 5.612], [6.652, 9.016, 12.55], [8.583, 6.984, 5.701], [2.973, 9.179, 6.833], [0.236, 2.649, 10.24], [1.333, 9.26, 6.79], [5.412, 1.902, 8.007], [2.208, 4.141, 14.809], [9.041, 8.372, 6.357], [5.747, 10.357, 12.36], [1.845, 1.586, 6.688], [8.256, 9.29, 12.458], [5.596, 4.886, 7.732], [2.251, 5.716, 14.563], [5.831, 0.573, 8.928], [3.397, 1.702, 6.279], [2.62, 8.46, 11.462], [3.217, 5.222, 8.472], [0.969, 8.95, 8.346], [6.674, 5.241, 5.472], [6.427, 7.715, 25.102], [5.338, 7.587, 16.315], [10.383, 5.976, 25.475], [3.616, 4.149, 19.905], [1.242, 9.197, 18.502], [9.149, 2.494, 21.92], [2.325, 9.473, 25.523], [5.13, 9.464, 25.472], [2.644, 4.217, 23.699], [10.424, 4.228, 23.512], [4.277, 1.102, 19.563], [0.764, 3.002, 18.56], [2.326, 5.967, 25.517], [7.9, 0.718, 23.711], [6.426, 0.716, 25.099], [7.572, 9.469, 25.528], [10.435, 4.331, 21.477], [10.43, 0.72, 23.515], [8.686, 6.536, 15.653], [10.376, 2.48, 25.466], [2.649, 0.718, 23.707], [9.508, 6.074, 21.931], [5.18, 7.71, 23.514], [7.902, 7.722, 23.718], [2.627, 2.297, 19.854], [3.182, 2.382, 17.753], [2.083, 6.498, 13.132], [5.173, 4.214, 23.506], [2.32, 2.472, 25.517], [6.972, 0.457, 20.522], [8.274, 9.443, 20.028], [6.919, 8.194, 20.488], [5.19, 0.767, 21.358], [10.432, 7.734, 23.523], [1.235, 5.631, 20.746], [7.896, 4.224, 23.706], [3.764, 5.967, 23.989], [7.567, 2.469, 25.517], [9.014, 5.972, 24.002], [1.176, 4.221, 25.095], [5.037, 4.297, 21.411], [5.179, 0.711, 23.511], [4.477, 9.439, 21.753], [5.129, 5.96, 25.467], [5.345, 7.48, 21.353], [9.245, 9.407, 21.868], [0.364, 7.761, 21.366], [2.769, 6.017, 19.481], [5.125, 2.468, 25.464], [10.088, 8.539, 19.599], [1.175, 2.51, 21.254], [1.182, 7.722, 25.105], [1.176, 0.721, 25.1], [3.811, 6.049, 21.797], [3.765, 9.468, 23.994], [7.572, 5.965, 25.526], [9.009, 2.473, 23.992], [6.323, 5.723, 21.331], [10.382, 9.48, 25.486], [3.76, 2.468, 23.988], [3.858, 2.331, 21.816], [4.837, 9.723, 17.992], [6.309, 2.797, 20.988], [1.837, 3.56, 16.694], [1.65, 0.376, 19.582], [6.422, 4.217, 25.094], [0.326, 0.564, 21.422], [9.018, 9.473, 24.006], [2.65, 7.72, 23.71], [8.077, 2.237, 20.244], [9.18, 4.048, 19.931], [8.518, 2.602, 18.116], [8.778, 10.255, 16.642], [2.211, 5.213, 17.767], [6.269, 8.383, 14.003], [3.673, 6.181, 15.174], [2.896, 7.938, 17.602], [10.352, 4.242, 16.518], [2.359, 0.335, 15.329], [3.629, 8.472, 14.066], [9.422, 5.647, 18.134], [4.84, 7.388, 14.499], [4.506, 1.084, 17.675], [4.536, 8.076, 17.778], [9.721, 3.73, 18.236], [1.806, 9.69, 16.367], [1.48, 1.69, 15.695], [9.43, 0.746, 19.972], [8.148, 1.135, 15.93], [4.637, 7.095, 19.304], [1.305, 9.434, 21.886], [8.595, 2.177, 11.544], [0.337, 8.672, 12.906], [2.074, 8.286, 12.912], [0.055, 7.792, 17.227], [10.046, 6.281, 16.564], [3.955, 0.682, 15.919], [7.753, 9.597, 17.934], [9.007, 9.16, 15.389], [5.887, 1.791, 17.491], [1.934, 7.865, 19.889], [10.274, 0.056, 17.476]]}, "structure_after_r2SCAN": {"cell_angstrom": [10.5, 10.5, 31.0], "elements": "O Si O O O O O O Si Si O O O Si O O O Si O O Si O O O Si Si O Si Si Si Si O O O O O O Si Si O Si O Si O O O O O Si Si O O O Si O O O Si O O Si O Si O O Si Si O O O O O Hf O O O Hf O O O O O O O O O Hf O Hf O O O O O O O Hf O O O O O Hf O Hf O O O Hf O Hf Hf Hf O O O Hf O Hf Hf O O O Hf Hf O Hf O Hf O O Hf O O O Hf O Hf Hf Hf O Hf O O Tc O O O O O V O O V V V V O O O O O O O O V O Tc O O O O O O", "tags": "110000110001111101010001101100011000100010010101110001001001010101101000212111222211222212122122111221111212222212121111211221222122111112122111111111111111111111111111111111", "positions_angstrom": [[9.826, 4.235, 12.344], [0.7, 1.264, 9.503], [7.84, 9.416, 5.939], [8.157, 5.403, 7.729], [1.144, 0.239, 6.186], [3.814, 4.537, 5.927], [6.327, 7.761, 11.432], [7.215, 0.833, 9.707], [5.002, 1.686, 6.462], [2.759, 5.348, 6.889], [5.724, 2.92, 5.716], [3.507, 1.516, 12.109], [4.65, 0.398, 10.018], [4.935, 1.011, 11.501], [7.26, 5.187, 11.81], [5.106, 6.112, 13.035], [7.448, 3.324, 9.237], [8.869, 5.337, 11.608], [1.737, 1.59, 8.308], [2.056, 10.295, 13.279], [8.158, 5.497, 6.101], [0.932, 2.723, 5.988], [3.029, 6.828, 6.308], [9.219, 5.138, 10.039], [9.456, 8.349, 11.993], [9.995, 9.21, 8.992], [9.802, 8.608, 10.448], [10.11, 2.758, 11.728], [6.322, 9.556, 6.505], [4.019, 7.942, 6.923], [8.679, 4.283, 8.779], [5.19, 5.663, 10.321], [9.198, 6.778, 12.188], [1.177, 5.092, 6.788], [6.14, 9.698, 8.123], [0.122, 8.522, 5.943], [0.741, 1.992, 12.629], [4.744, 5.787, 8.785], [5.435, 4.437, 6.17], [9.903, 0.354, 9.041], [5.97, 6.181, 11.646], [5.652, 0.36, 5.845], [0.051, 3.935, 6.566], [0.67, 5.972, 14.953], [9.838, 3.474, 7.961], [5.939, 2.306, 11.348], [8.956, 8.503, 7.979], [1.511, 0.461, 10.685], [1.956, 0.99, 12.148], [7.342, 2.241, 10.493], [4.578, 7.365, 8.36], [5.369, 8.294, 6.092], [9.338, 4.465, 5.612], [6.577, 8.966, 12.525], [8.583, 6.984, 5.701], [2.973, 9.179, 6.833], [0.233, 2.65, 10.228], [1.333, 9.26, 6.79], [5.412, 1.902, 8.007], [2.178, 3.94, 14.552], [9.041, 8.372, 6.357], [5.698, 10.318, 12.316], [1.845, 1.586, 6.688], [8.181, 9.253, 12.437], [5.596, 4.886, 7.732], [2.114, 5.519, 14.288], [5.825, 0.573, 8.919], [3.397, 1.702, 6.279], [2.472, 8.33, 11.228], [3.217, 5.222, 8.472], [0.969, 8.95, 8.346], [6.674, 5.241, 5.472], [5.962, 7.311, 24.725], [5.186, 7.34, 16.164], [9.918, 5.572, 25.098], [3.199, 3.755, 19.585], [0.861, 8.86, 18.143], [8.645, 2.123, 21.51], [1.86, 9.068, 25.146], [4.665, 9.06, 25.095], [2.178, 3.813, 23.322], [9.959, 3.824, 23.135], [3.812, 0.678, 19.284], [0.518, 2.662, 18.219], [1.861, 5.562, 25.139], [7.434, 0.314, 23.334], [5.96, 0.311, 24.722], [7.106, 9.065, 25.151], [9.952, 3.94, 21.104], [9.965, 0.315, 23.138], [8.464, 6.075, 15.239], [9.91, 2.076, 25.089], [2.184, 0.313, 23.33], [9.021, 5.665, 21.544], [4.715, 7.305, 23.136], [7.437, 7.318, 23.34], [2.21, 1.928, 19.548], [2.971, 2.091, 17.475], [1.995, 6.338, 12.87], [4.708, 3.81, 23.129], [1.854, 2.067, 25.14], [6.576, 0.073, 20.19], [7.84, 9.063, 19.628], [6.485, 7.786, 20.008], [4.795, 0.353, 21.019], [9.967, 7.329, 23.146], [0.786, 5.261, 20.47], [7.431, 3.819, 23.328], [3.299, 5.562, 23.612], [7.102, 2.064, 25.14], [8.549, 5.568, 23.624], [0.711, 3.817, 24.718], [4.646, 3.88, 21.052], [4.714, 0.307, 23.134], [4.069, 9.04, 21.386], [4.664, 5.556, 25.09], [4.98, 7.086, 21.009], [8.782, 9.004, 21.475], [-0.099, 7.365, 20.982], [2.383, 5.654, 19.3], [4.659, 2.063, 25.087], [9.673, 8.198, 19.21], [0.722, 2.123, 20.912], [0.716, 7.318, 24.728], [0.711, 0.317, 24.723], [3.38, 5.676, 21.386], [3.3, 9.064, 23.617], [7.106, 5.561, 25.149], [8.544, 2.068, 23.615], [5.919, 5.332, 21.059], [9.916, 9.076, 25.109], [3.295, 2.064, 23.61], [3.448, 1.94, 21.47], [4.695, 9.424, 17.86], [5.885, 2.426, 20.504], [1.7, 3.327, 16.4], [1.218, 0.009, 19.246], [5.956, 3.812, 24.717], [-0.128, 0.169, 21.04], [8.553, 9.068, 23.629], [2.185, 7.316, 23.333], [7.658, 1.856, 19.77], [8.818, 3.616, 19.47], [8.295, 2.19, 17.597], [8.434, 9.867, 16.224], [1.884, 4.982, 17.484], [6.106, 8.331, 13.949], [3.439, 6.092, 15.0], [2.655, 7.846, 17.299], [10.18, 3.866, 16.113], [2.197, 0.056, 15.106], [3.5, 8.325, 13.849], [9.125, 5.213, 17.709], [4.714, 7.243, 14.394], [4.27, 0.775, 17.485], [4.271, 7.824, 17.581], [9.466, 3.322, 17.795], [1.466, 9.394, 16.004], [1.369, 1.446, 15.438], [9.006, 0.371, 19.562], [7.789, 0.683, 15.411], [4.212, 6.735, 19.026], [0.839, 9.028, 21.509], [8.593, 2.171, 11.527], [0.29, 8.59, 12.88], [2.007, 8.134, 12.705], [-0.258, 7.401, 16.876], [9.813, 5.885, 16.181], [3.796, 0.317, 15.766], [7.405, 9.257, 17.528], [8.732, 8.684, 15.076], [5.681, 1.483, 17.486], [1.487, 7.478, 19.502], [9.916, -0.272, 17.059]]}, "run_times": ["melt and quench of 2 cells with the learned potential PET-MAD, 64 runs (174 atoms): 2,580 to 5,944 s each on 4 vCPUs (AMD EPYC, Intel Xeon).", "r²SCAN relaxation, 127 runs (174 atoms): 127 to 1,290 s each on 16 vCPUs (AMD EPYC, Intel Xeon).", "HSE06 single point, 4 runs (174 atoms): 1,443 to 2,003 s each on 16 vCPUs (Intel Xeon)."]}